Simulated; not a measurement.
{"film": "amorphous In–Ga–Zn oxide (In:Ga:Zn = 1:1:2)", "defect": "an oxygen vacancy", "method": "Plane-wave PAW DFT in VASP 6.6.1, with the potentials In_d, Ga_d_GW, Zn, O and H, at 450 eV, in a periodic amorphous cell of about 72 metal atoms, made self-consistent at the one k-point (¼, ¼, ¼). Each run begins with a rough one in PBEsol, which in a charged cell gives a BRMIX warning, as it starts from neutral atoms. Every run is a single point at a structure that r²SCAN relaxed in our DFT code, in a cell that a learned potential had quenched. A defect's structure is a minimum from a search about one site. It needn't be the lowest there, nor its charge the stable one. The cell has one defect for about 100 O, and a uniform background cancels any charge. Its O are matched to the perfect film's by the least movement, which also names any vacant site, and a distance from the defect is from the nearest of that site and its H. r²SCAN and LAK are meta-GGAs, and HSE06 is a screened hybrid. A quadrupole coupling, as NMR sees it, is C_Q = eQV_zz/h, where V_zz is the largest principal value in size of the electric field gradient at the nucleus, with the atoms at rest and no spin. η is that tensor's asymmetry, from 0 to 1, and near 1 the sign of C_Q means little. Q is 2.85783 for ²H, −25.58 for ¹⁷O, 772 for ¹¹⁵In, 107 for ⁷¹Ga and 122 for ⁶⁷Zn, in mb (Pyykkö, Mol. Phys. 116, 1328, 2018), the last good to 8%. The cores are frozen, so their polarisation is left out. The atoms described are any H, any hydroxyl's O, the nearest metal to any H on metal and, where electrons are trapped, the nearby metal or pair of metals whose spheres gain most s electrons in r²SCAN. Beside an H, those must also match the metals that hold the electrons in our DFT code. If that leaves no O or no metal, the most changed one is added, which is that within 4 Å whose 1s level the defect moves most, up or down. In, Ga and Zn count as bonded to O within 2.65, 2.35 and 2.5 Å, and to H within 2.45, 2.2 and 2.25, and H to O within 1.3.", "film's_making": "The film is modelled by 8 cubic, periodic and stoichiometric cells of 162 atoms, with no surface and no hydrogen of their own. A learned potential cooled each from a melt, at 30 K/ps from 1,900 to 700 K, at no pressure. Most compositions were cooled more slowly, but those like this one then tend to crystallise. r²SCAN relaxed the cells to zero pressure, though a cube keeps a shear stress of about 1 GPa, and aged them: it put a vacancy (neutral, and +2) or a proton at each O, or a hydride beside each metal atom, relaxed, undid that and relaxed again, and kept any form that was over 0.04 eV lower with no O–O or metal–metal bond. A wider search can still find lower ones. A sputtered or ALD film isn't made so, and its structure may differ.", "known_errors": "Against PySCF's r²SCAN with all electrons in 11 small molecules, the gradients at In, Ga and Zn were on average 10 to 12% too small with the usual potentials, and 2 to 4% with semicore ones, which free the next s and p shells. With either they were about 4% too small at O, and 3% too large at H. In four cells of amorphous InGaZnO₄, semicore potentials raised In's by 10%, Ga's by 9% and Zn's by 4%. No value here is corrected for that. In five defects' cells with the usual potentials, a cutoff of 600 eV or four k-points moved an element's in r²SCAN by under 1% on average. No larger cell was tried, and no second code has repeated a film.", "lab_check": "Against seven measured couplings of Zn, Ga and O in crystalline oxides and hydroxides, r²SCAN's median miss was 20%, which misses our bar of 15%, LAK's 20% and HSE06's 18%. r²SCAN's were 20 to 26% too small at three Ga, 43% at the one Zn, and up to 17% too large at three O. With semicore potentials, which we tried afterwards, its median miss was 18%. We found none at In or H, or in a film.", "series": "Quadrupole couplings: oxygen vacancies in amorphous In–Ga–Zn oxide (In:Ga:Zn = 1:1:2)", "cell": {"name": "cell 2, site 115", "atoms_with_no_defect": "In18 Ga18 Zn36 O90", "side_Å": 12.79, "film's_density_g/cm³": 5.67}, "charge": "+2", "metals_about_the_vacant_site_in_the_perfect_film": "InGaZn2", "atoms_within_4_Å_of_the_defect_or_described_below,_by_their_numbers_in_this_cell,_xyz_in_Å": "the vacant site: 0.00 0.00 0.00; Zn 42: -1.31 1.67 -1.14; In 12: -0.67 -1.32 1.91; O 139: -1.49 -0.05 -1.93; Zn 44: 1.70 1.68 -1.07; Ga 18: 0.05 -0.75 -2.70; O 111: 0.56 0.17 2.75; O 119: 1.60 0.21 -2.36; O 88: 0.11 -2.79 0.79; O 124: 2.36 -1.84 -0.54; O 90: 0.11 2.59 -1.99; O 112: 1.93 2.59 0.55; O 121: -2.21 0.01 2.49; O 117: 0.21 -2.50 -2.32; O 78: -2.92 1.98 -0.25; O 142: -0.86 2.80 2.01; Ga 31: 1.15 -3.36 -0.68; Ga 30: 3.17 -1.57 1.05; In 0: -1.00 1.34 3.58; O 120: -2.62 -2.50 1.67; Ga 22: 0.62 3.69 1.39", "about_this_form": ["The film doesn't go back once this defect is undone, so its changes include a lasting rearrangement."], "nuclei": [{"nucleus": "¹⁷O of atom 119", "is": "the most changed O within 4 Å", "neighbours_(and_how_many_O_each_metal_has)": "Ga at 1.85 Å (4 O), Zn at 1.96 Å (4 O), Zn at 2.06 Å (4 O), In at 2.27 Å (6 O)", "from_the_defect_Å": 2.86, "in_the_perfect_film": "Ga at 1.80 Å (4 O), Zn at 1.92 Å (4 O), In at 2.08 Å (5 O)", "moved_from_there_Å": 0.36, "in_the_perfect_film_in_r²SCAN": {"C_Q_MHz": 5.2, "η": 0.28}, "C_Q_MHz": {"r²SCAN": -2.27, "LAK": -2.15, "HSE06": -2.31}, "η": {"r²SCAN": 0.69, "LAK": 0.68, "HSE06": 0.67}}, {"nucleus": "⁶⁷Zn of atom 42", "is": "the most changed metal within 4 Å", "neighbours": "O at 1.87, 1.89 and 1.90 Å; nearest metal Zn at 2.70 Å", "from_the_defect_Å": 2.41, "in_the_perfect_film": "O at 1.93, 1.93, 2.02 and 2.03 Å; nearest metal Ga at 2.71 Å", "moved_from_there_Å": 0.37, "in_the_perfect_film_in_r²SCAN": {"C_Q_MHz": 17.9, "η": 0.6}, "C_Q_MHz": {"r²SCAN": 52.2, "LAK": 53.1, "HSE06": 53.2}, "η": {"r²SCAN": 0.26, "LAK": 0.25, "HSE06": 0.3}}], "other_atoms_within_4_Å": {"columns": "the atom (and its neighbours), its distance from the defect in Å, C_Q in MHz in the perfect film in r²SCAN, the same here in r²SCAN, LAK and HSE06, and η here in r²SCAN", "rows": ["In 12 (5 O, was 6 O) 2.42 -300 -339 -335 -363 0.77", "O 139 (InGaZn2) 2.44 -2.53 -1.94 -1.78 -2.03 0.92", "Zn 44 (4 O) 2.62 22.8 -28.4 -28.5 -30.4 0.09", "Ga 18 (4 O) 2.80 23.7 28.8 28.8 30.0 0.41", "O 111 (In2Zn, was In2Zn2) 2.81 -1.57 4.76 4.33 5.00 0.61", "O 88 (In2Ga) 2.91 3.55 -5.09 -4.73 -5.36 0.78", "O 124 (Ga2Zn) 3.04 5.18 5.54 5.14 5.73 0.69", "O 90 (In2Zn2, was In2Zn) 3.27 6.29 3.68 3.52 3.84 0.46", "O 112 (GaZn2, was InGaZn2) 3.27 4.15 4.54 4.21 4.68 0.92", "O 121 (In3) 3.33 2.70 3.21 2.83 3.47 0.34", "O 117 (InGa2) 3.42 3.85 4.43 4.03 4.65 0.87", "O 78 (InZn3) 3.54 2.34 3.34 3.15 3.46 0.74", "O 142 (In2Ga) 3.55 4.31 5.11 4.65 5.43 0.46", "Ga 31 (6 O) 3.61 -8.5 14.0 14.2 14.4 0.88", "Ga 30 (4 O) 3.69 -17.7 -21.2 -21.2 -22.4 0.77", "In 0 (5 O, was 6 O) 3.95 -288 -192 -192 -204 0.64", "O 120 (In2GaZn) 3.99 -2.52 2.63 2.41 2.76 0.72", "Ga 22 (4 O) 3.99 -12.4 10.6 10.6 10.9 0.48"]}, "run_times": ["r²SCAN ground state, with core levels and field gradients, in VASP, 2 runs (161 to 162 atoms): 608 to 680 s each on 16 vCPUs (AMD EPYC, Intel Xeon).", "LAK ground state, with core levels and field gradients, in VASP (161 atoms): 535 s on 16 vCPUs (AMD EPYC).", "HSE06 ground state, with core levels and field gradients, in VASP (161 atoms): 2,663 s on 16 vCPUs (AMD EPYC)."]}